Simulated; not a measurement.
{"formula": "HfZr2InC", "space_group": "P4/mmm", "property": "Bader charges", "method": {"name": "r²SCAN, with Bader's analysis of the density", "program": "our DFT code", "known_error": "In our tests on over 100 crystals, our DFT code's and VASP's mean charges of an element differed by 0.01 e in the median, and by about 0.3 e at most, in perchlorates, where our DFT code's match a calculation with all the electrons."}, "notes": ["A Bader charge is not an oxidation state: in a salt it's usually smaller, and in an alloy it also counts how the atoms share the space.", "Our own script averages the atoms' charges, and gives any maximum of the density on a bond between two like atoms of a non-metal or metalloid to those atoms.", "Electrons between the atoms, as in an electride, count as an atom's unless the density has a maximum there.", "The values leave out spin–orbit coupling."], "values": {"mean_charges_e": {"Hf": 1.27, "Zr": 1.33, "In": -1.52, "C": -2.41}, "mean_basin_volumes_Å3": {"Hf": 16.8, "Zr": 16.0, "In": 30.3, "C": 14.8}}, "structure": {"cell": {"a": 4.573, "c": 4.49}, "sites": [["Hf", "1a", 0, 0, 0], ["Zr", "2e", 0, 0.5, 0.5], ["In", "1c", 0.5, 0.5, 0], ["C", "1b", 0, 0, 0.5]], "relaxed_in": "r²SCAN", "starting_structure": "a calculated one from the Alexandria database"}, "ground_state": {"method": "r²SCAN", "program": "our DFT code", "energy_above_hull_meV_per_atom": 69, "magnetic_order": "none"}, "run_times": {"this_property": ["Our DFT code, r²SCAN single point with Bader charges (5 atoms, 896 k-points): 15 s on 4 vCPUs (AMD EPYC)."]}}